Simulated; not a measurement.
{"formula": "Ba3Se4I2", "space_group": "C2/c", "property": "surface energy and band edges", "of": {"face": "(1 1 -1)", "terminations": ["half a plane of I, with I at 0.57 Å and Se at 0.84 Å beneath it as cut", "half a plane of I, with Ba at 0.86 Å beneath it as cut"]}, "method": {"name": "r²SCAN+rVV10 on a slab", "program": "dft"}, "notes": ["The cut leaves half of one plane on each side, and a face that ends in a whole plane can have very different values.", "The slab's two sides differ, so its energy and stress are their means, and any pair of numbers is in the order of the terminations.", "The slab is bare and stoichiometric. A learned potential (PET-OMat) chose its cut.", "The values leave out spin–orbit coupling.", "The remaining notes are on the crystal's structure and ground state.", "The gap in r²SCAN+rVV10 is typically 20 to 30% too narrow, by our tests."], "caution": "Some of these results are doubtful; see the notes after them.", "values": {"mean_surface_energy_J_per_m2": null, "ionisation_energy_eV": null, "electron_affinity_eV": null}, "structure": {"cell": {"a": 15.176, "b": 10.429, "c": 8.385, "beta": 103.35}, "sites": [["Ba", "4e", 0, 0.1645, 0.25], ["Ba", "8f", 0.1727, 0.4041, 0.7436], ["Se", "8f", 0.0374, 0.3986, 0.9995], ["Se", "8f", 0.1968, 0.295, 0.3857], ["I", "8f", 0.1325, 0.0983, 0.928]], "relaxed_in": "r²SCAN+rVV10", "starting_structure": "a calculated one from the Open Quantum Materials Database", "slab": {"atoms": 108, "thickness_A": 19.0, "surface_cell": {"a": 11.21, "b": 18.41, "gamma": 98.7}}}, "ground_state": {"method": "r²SCAN+rVV10", "program": "dft", "energy_above_hull_meV_per_atom": 0, "magnetic_order": "none"}, "notes_on_the_results": {"notes": ["As cut, the slab has an electric field inside, from a polar cut or from charge that passes between its sides, and it wasn't relaxed. Another termination of this face needn't have one. Such a field tilts a slab's levels, and makes its energy depend on its thickness. So its figures are unreliable, and none is given as a value.", "The cut breaks 5.9 Ba–Se (3.23 to 3.35 Å) and 4.9 Ba–I (3.52 to 3.78 Å) bonds per nm², besides 1.5 Ba–I (4.11 Å) contacts, for the two new faces together."], "on_the_method": {"known_error": "None applies, since it gives no value."}}, "run_times": {"this_property": ["The learned potential PET-OMat, first guess at the structure, which DFT may not use (18 atoms): 10 s on 4 vCPUs (Intel Xeon).", "The learned potential PET-OMat, screening and relaxations of candidate slabs, 3 runs (at most 128 atoms): from 78 s (1 face) to 5.9 min (15 faces) on 16 vCPUs, summing to 8.7 min.", "r²SCAN+rVV10 single point, 21 runs: from 20 s (36 atoms, 16 k-points) to 13 min (108 atoms, 15 k-points, cell with vacuum) on 16 vCPUs, summing to 52 min.", "r²SCAN+rVV10 single point, 3 runs (18 atoms): from 42 s (3×3×3 k-mesh) to 52 s (24 k-points) on 4 vCPUs (Intel Xeon), summing to 2.3 min.", "r²SCAN+rVV10 relaxation in a fixed cell, 9 runs (cell with vacuum): from 43 s (36 atoms, 4 k-points, 5 steps) to 6.4 min (54 atoms, 20 k-points, 4 steps) on 16 vCPUs (Intel Xeon), summing to 20 min.", "r²SCAN+rVV10 single point with band energies, 3 runs (54 atoms, cell with vacuum): from 65 s (9 k-points, bands at 14 k-points) to 5.4 min (9 k-points, bands at 17 k-points) on 16 vCPUs, summing to 9.0 min.", "r²SCAN+rVV10 single point with band energies, 2 runs (18 atoms, bands at 1 k-point): 27 s (12 k-points) and 33 s (18 k-points) on 4 vCPUs (Intel Xeon).", "HSE06 single point with band energies (18 atoms, 18 k-points, bands at 2 k-points): 35 s on 32 vCPUs (Intel Xeon).", "HSE06 single point, 4 runs (36 atoms, cell with vacuum): from 1.7 min to 4.3 min (both of those: 4 k-points) on 16 vCPUs, summing to 11 min.", "Together these used 28 vCPU-hours.", "These runs were for 6 cuts of its faces together."]}}